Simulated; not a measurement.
{"formula": "KTl3Co2Cl8", "space_group": "P-3m1", "property": "orbital make-up of the electronic states", "method": {"name": "r²SCAN+U+rVV10 (U = 2.3 eV on Co), with Löwdin's projections of the states", "program": "our DFT code", "known_error": "In our tests on eleven compounds of Cr to Ni, VASP's U, which acts on other orbitals than our DFT code's, gave the d states 1 to 9 points more of the valence edge, in one made the lowest empty state another band's, and moved the d states' centre up by up to 0.4 eV and the anion's p down by up to 0.6 in the five where those were compared, while another choice of orbitals often changes a share by 10 to 60% of itself."}, "notes": ["Our DFT code projects the states on free atoms' orbitals, made orthogonal by Löwdin's method, and our own script averages over energy, so counts and shares are approximate.", "A shell's centre is the mean energy of the middle 80% of its filled states, over all its element's atoms, and its marks are the means around their 10% and 90% points. Its count includes its share of the bonds, so a formally empty shell has one too.", "Energies are from the valence-band top, and states are counted down to −12 eV, or −17 for K 3p, Tl 6s, Tl 6p and Cl 3p. A shell may have gaps between its marks, so its centre is a mean and needn't be a level. Weight in a distant band can pull a mark far out, and the centre too.", "The U lowers the filled states of the shell that it acts on and raises the empty ones, so these figures depend on its size.", "The shares of the highest filled and the lowest empty state are means over any states that are degenerate with them. Those within 0.3 eV can differ, since a flatter band nearby can outweigh that state.", "The rest of the states lies in shells that aren't named, such as most elements' outer s, or in no orbital, as between the atoms. Most metals' empty p shells aren't projected on, so their neighbours' counts and shares take in part of that weight.", "These states are calculated without spin–orbit coupling, which would split Tl 6p.", "The remaining notes are on the crystal's structure and ground state.", "In our tests on five chlorides and bromides, the gap in r²SCAN with a U was up to 1.5 eV too narrow.", "r²SCAN+U+rVV10 can choose the wrong magnetic order, or give one to a crystal that really has none."], "caution": "The crystal's structure or ground state is in some doubt; see the notes after the results.", "structure": {"cell": {"a": 7.148, "c": 9.374}, "sites": [["K", "1a", 0, 0, 0], ["Tl", "1b", 0, 0, 0.5], ["Tl", "2d", "1/3", "2/3", 0.1426], ["Co", "2d", "1/3", "2/3", 0.6838], ["Cl", "2d", "1/3", "2/3", 0.444], ["Cl", "6i", 0.1664, 0.8336, 0.7794]], "relaxed_in": "r²SCAN+U+rVV10 (U = 2.3 eV on Co)", "starting_structure": "a calculated one from the Alexandria database"}, "values": {"filled_shells": {"K 3p": {"electrons_per_atom": 6.0, "centre_eV": -11.66, "lower_mark_eV": -11.8, "upper_mark_eV": -11.6}, "Tl 6s": {"electrons_per_atom": 1.9, "centre_eV": -3.27, "lower_mark_eV": -4.6, "upper_mark_eV": -0.8}, "Tl 6p": {"electrons_per_atom": 0.6, "centre_eV": null, "lower_mark_eV": null, "upper_mark_eV": -0.8}, "Co 3d": {"electrons_per_atom": 7.2, "centre_eV": -2.68, "lower_mark_eV": -4.6, "upper_mark_eV": -0.2}, "Cl 3p": {"electrons_per_atom": 5.6, "centre_eV": -1.71, "lower_mark_eV": -3.7, "upper_mark_eV": -0.5}}, "shares_within_0.3_eV_of_the_valence_band_top_percent": {"Co 3d": 50, "Cl 3p": 45, "Tl 6s": 3, "Tl 6p": 2, "the rest": 1}, "shares_within_0.3_eV_of_the_conduction_band_bottom_percent": {"Co 3d": 81, "Cl 3p": 8, "Tl 6p": 6, "the rest": 6}, "shares_of_the_highest_filled_state_percent": {"Cl 3p": 48, "Co 3d": 45, "Tl 6s": 5, "Tl 6p": 1, "the rest": 1}, "shares_of_the_lowest_empty_state_percent": {"Co 3d": 77, "Tl 6p": 10, "Cl 3p": 8, "the rest": 5}}, "ground_state": {"method": "r²SCAN+U+rVV10", "program": "our DFT code", "energy_above_hull_meV_per_atom": 78, "magnetic_order": "antiferromagnetic"}, "notes_on_the_results": {"notes": ["Part of Tl 6p lies far down, among the s bands, which pull its lower mark down to −14.2 eV, and can pull its centre too, which comes out at −4.03 eV, so neither is given as a value.", "The highest energy at which K 3p holds most of the states is −11.55 eV, and the next band begins 1.55 eV above that.", "The remaining notes are on the crystal's structure and ground state.", "The crystal's relaxation moved far from the starting structure.", "The electrons with a U may settle in several states, and this is the lowest that a search found in this cell."]}, "run_times": {"this_property": ["Our DFT code, r²SCAN+U+rVV10 single point with density of states (28 atoms, 36 k-points, 240-point k-mesh for the density of states, spin-polarised): 2.3 min on 16 vCPUs (Intel Xeon)."]}}